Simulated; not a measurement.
{"title": "Infrared bands before and after a step. First ligand exchange, on hydroxylated monoclinic HfO₂(-111), with 2.3 terminal OH and 2.3 bridging OH per nm²: HfBr₄ binds at O–H and loses Br as HBr", "sort": "first ligand exchange", "process": "Steps of this sort occur in a precursor's half-cycle of atomic layer deposition. These molecules and this surface are one of many combinations that were calculated for comparison, and need not be a working process.", "equation": "O–H* + HfBr₄ → O–HfBr₃* + HBr", "notation": "A star marks what is bound to the surface.", "surface": "hydroxylated monoclinic HfO₂(-111), with 2.3 terminal OH and 2.3 bridging OH per nm²", "molecules": ["HfBr₄, hafnium tetrabromide", "HBr, hydrogen bromide"], "series": [{"series": "on several surfaces: HfBr₄ binds at X–H and loses Br as HBr", "what_changes": "the surface", "here": "hydroxylated monoclinic HfO₂(-111), with 2.3 terminal OH and 2.3 bridging OH per nm²"}, {"series": "on hydroxylated monoclinic HfO₂(-111), with 2.3 terminal OH and 2.3 bridging OH per nm²: MBr₄ binds at O–H and loses Br as HBr", "what_changes": "the central atom M", "here": "Hf"}, {"series": "on hydroxylated monoclinic HfO₂(-111), with 2.3 terminal OH and 2.3 bridging OH per nm²: HfL₄ binds at O–H and loses L as HL", "what_changes": "the ligand L", "here": "Br"}, {"series": "on hydroxylated monoclinic HfO₂(-111), with 2.3 terminal OH and 2.3 bridging OH per nm²: HfBr₄ loses one Br after another, the first as it arrives from the gas", "what_changes": "the number of ligands already lost", "here": 0}], "method": {"structures": "The slab was cut from the bulk crystal, with 3 trilayers, of which the lowest is held. Water was split on it, at places that were sought with the learned potential PET-MAD and ranked in r²SCAN+rVV10. Its back has the same ending, which is held too. The cell has r²SCAN+rVV10's own lattice constants. A terminal OH can lean over to bridge two Hf at almost no change of energy, so an adsorbate can move it. On the like face of ZrO₂ every OH is bridging. A learned potential (or in a few steps a rule) proposed the step's product, and r²SCAN+rVV10 in our DFT code relaxed it and the surface before the step. Lower forms may exist. The periodic cell is 11.87 by 12.09 Å at 114°, with about 10 Å of vacuum along z. For this record each method relaxed all but the 45 held atoms again, in that same cell, by our quasi-Newton optimiser on VASP's forces, to 0.015 eV/Å unless a doubt says otherwise.", "dft": "Plane-wave PAW DFT in VASP 6.6.1, with a cutoff of 520 eV, the Γ point alone, Gaussian smearing of 0.01 eV, a dipole correction, and no spin unless a note says so. A value is r²SCAN+rVV10's unless it names another method.", "vibrations": "Each method's force constants are from central differences of its forces, at ±0.03 Å, or ±0.015 Å for an H on C, N, O, F or another H. Only the atoms whose positions are listed move: the added and the reacting groups, some other groups whose bond to H the step stretches, shortens or turns, and some of the atoms that hold them. The others are held in place, and atoms that a translation of the slab relates share their constants.", "bands": "A band gathers nearby modes with one assignment, and gives their summed intensity and their mean wavenumber, weighted by the intensities of r²SCAN+rVV10's modes. Another method's modes, and those with every moving H replaced by D, are matched by overlap, and left out where that is poor. Modes under 300 cm⁻¹ aren't given, nor the slab's own, nor most that are dark because like groups move out of phase. A band's coupling is the kinetic energy that the held neighbours would have as free masses, as a share of its own. It's stated from 4%, where the band is less sure, and the band is left out from 8%, or from 30% for a ligand's own motion. Some that are given still lie among the slab's own phonons, and would mix with them.", "assignments": "Our code makes the assignments, by each bond's share of the potential energy and the bends' kinetic energies. Shares are rough for bends, and for bonds in a ring or a bridge, so a name with a share under half is unsure too. “On” lists a group's bonded neighbours, and a dash says nothing of a bond's order. Symmetric and antisymmetric compare a bridge's bonds to like atoms, and otherwise the like bonds of the atom that is named first. A skeletal bend changes the directions of the named atom's bonds to heavy atoms. Its share is scaled down above 1100 cm⁻¹, where such motion is mostly recoil. A group is called hydrogen-bonded if its H points towards a C, N, O or F within 2.2 Å, and weakly so within 2.6 Å. Those limits are 2.3 and 2.9 Å for a heavier chalcogen or halogen, and 1.8 and 2.05 Å for a hydride. A force constant is the Cartesian one between the bond's two atoms, along the bond, and not a valence one.", "intensities": "An intensity is the usual double-harmonic one, per mole of cells, for only the named directions of the field. The normal one is from the slope of the whole cell's dipole, so it includes the slab's screening, and is that for a field in the vacuum. That slope is found from the forces in fields of ±0.1 V/Å in PBEsol, and otherwise from the displacements. The in-plane one sums both directions, from PBEsol's Born charges by perturbation theory, with no dipole correction. These are rough on so few k-points, and what their sum misses zero by is taken off the slab's own heavy atoms.", "anharmonicity": "“With anharmonicity” is an estimate for stretches of H, which takes each bond as a Morse oscillator whose exponent is from DFT's forces at ±0.06 Å, with one exponent for all of a carbon's H. It's rough for hydrogen-bonded groups."}, "known_errors": ["Against 27 measured bands of groups on oxides and nitrides, mostly as powders or films, r²SCAN+rVV10's wavenumbers (with anharmonicity for stretches of H, and otherwise harmonic) are a median 1.5% off, or 27 cm⁻¹, with 11 too high. 25 are within 6%, and the worst is 9% off. Of 24 differences of 20 cm⁻¹ or more between like bands, 19 have the right sign, and their median error is 60%. 2 more measured bands couldn't be matched with a calculated one. 1 hadn't finished, and couldn't turn the verdict. That missed our marks, which were a median of 2.5%, nine in ten within 6%, four signs in five, and differences to 50%.", "Intensities weren't checked on surfaces. In 21 measured bands of 8 small gases, r²SCAN+rVV10's are a median 18% off, and lie between 0.7 and 1.6 times the measured ones, which are themselves unsure by 10 to 20%.", "On 10 structures, letting one more shell of atoms move moved the bands above 1200 cm⁻¹ by a median of under 0.1% (at most 0.9%), and moved or split the lower ones by a median 0.7% (at most 7.4%). The former's intensities of over 10 km/mol changed by a median of under 1% (at most 87%).", "On 10 structures, a cutoff of 800 eV with finer grids (or on a metal a finer k-mesh and semicore shells) moved the bands above 1200 cm⁻¹ by a median 0.4% (at most 0.9%), and moved or split the lower ones by a median 0.2% (at most 2.1%). The former's intensities of over 10 km/mol changed by a median 3% (at most 25%).", "Wavenumbers are unscaled, and are for this one structure at rest, with its periodic images moving in phase. Overtones, Fermi resonances, line widths, temperature, other conformers and sites, and coupling to groups that are held are all left out."], "before_the_step": {"moving_atoms": "HfH₃O₄", "modes_given": "10 of 24", "bands": [{"assignment": "O–H stretch of OH on Hf", "at": "O121", "modes": 1, "harmonic_per_cm": {"r²SCAN+rVV10": 3809, "rev-vdW-DF2": 3684, "PBEsol": 3704}, "with_anharmonicity_per_cm": 3623, "harmonic_with_D_per_cm": 2772, "bond_Å": {"r²SCAN+rVV10": 0.961, "rev-vdW-DF2": 0.972, "PBEsol": 0.972}, "force_constant_eV_per_Å2": 49.7}, {"assignment": "O–H stretch of hydrogen-bonded OH on two Hf", "at": "O115 O116", "modes": 2, "harmonic_per_cm": {"r²SCAN+rVV10": 3110, "rev-vdW-DF2": 2947, "PBEsol": 2684}, "with_anharmonicity_per_cm": 2811, "harmonic_with_D_per_cm": 2269, "bond_Å": {"r²SCAN+rVV10": 0.997, "rev-vdW-DF2": 1.012, "PBEsol": 1.03}, "force_constant_eV_per_Å2": 34.0, "hydrogen_bond": "1.73 Å from H to O"}, {"assignment": "bend of OH on two Hf", "at": "O115 O116", "modes": 2, "harmonic_per_cm": {"r²SCAN+rVV10": 1084, "rev-vdW-DF2": 1075, "PBEsol": 1139}, "range_per_cm": [1080, 1089], "harmonic_with_D_per_cm": 786}, {"assignment": "bend of OH on two Hf", "at": "O115 O116", "modes": 2, "harmonic_per_cm": {"r²SCAN+rVV10": 936, "rev-vdW-DF2": 939, "PBEsol": 1015}, "range_per_cm": [923, 944], "harmonic_with_D_per_cm": 682}, {"assignment": "bend of OH on Hf", "at": "O121", "share_percent": 78, "modes": 1, "harmonic_per_cm": {"r²SCAN+rVV10": 690, "rev-vdW-DF2": 680, "PBEsol": 686}}, {"assignment": "Hf–O stretch of OH on Hf", "at": "O121", "share_percent": 53, "mixed_with": "motion of the slab's own bonds (34%)", "coupling_percent": 6, "modes": 1, "harmonic_per_cm": {"r²SCAN+rVV10": 538, "rev-vdW-DF2": 519, "PBEsol": 521}, "bond_Å": {"r²SCAN+rVV10": 2.037, "rev-vdW-DF2": 2.05, "PBEsol": 2.049}, "force_constant_eV_per_Å2": 12.6}, {"assignment": "torsion of OH on Hf", "at": "O121", "share_percent": 70, "modes": 1, "harmonic_per_cm": {"r²SCAN+rVV10": 534, "rev-vdW-DF2": 528, "PBEsol": 538}, "harmonic_with_D_per_cm": 403}], "strongest_left_out_for_their_coupling": ["antisymmetric Hf–O stretch of OH on two Hf", "symmetric Hf–O stretch of OH on two Hf"], "positions_Å": "O95 6.25 8.75 13.48; Hf97 8.25 9.28 13.55; O115 6.68 6.40 14.84; O116 12.94 10.07 14.84; H118 7.19 7.15 15.24; H119 13.46 10.83 15.24; O121 7.96 8.69 15.47; H124 8.74 8.65 16.02"}, "after_the_step": {"moving_atoms": "Hf₅H₂O₄Br₃", "modes_given": "10 of 42", "bands": [{"assignment": "O–H stretch of OH on two Hf", "at": "O121", "modes": 1, "harmonic_per_cm": {"r²SCAN+rVV10": 3784, "rev-vdW-DF2": 3650, "PBEsol": 3661}, "with_anharmonicity_per_cm": 3594, "harmonic_with_D_per_cm": 2754, "normal_intensity_km_per_mol": {"r²SCAN+rVV10": 1.1, "rev-vdW-DF2": 0.6, "PBEsol": 0.2}, "bond_Å": {"r²SCAN+rVV10": 0.963, "rev-vdW-DF2": 0.974, "PBEsol": 0.974}, "force_constant_eV_per_Å2": 48.7}, {"assignment": "O–H stretch of hydrogen-bonded OH on two Hf", "at": "O116", "modes": 1, "harmonic_per_cm": {"r²SCAN+rVV10": 3058, "rev-vdW-DF2": 2890, "PBEsol": 2543}, "with_anharmonicity_per_cm": 2749, "harmonic_with_D_per_cm": 2231, "bond_Å": {"r²SCAN+rVV10": 1.0, "rev-vdW-DF2": 1.016, "PBEsol": 1.039}, "force_constant_eV_per_Å2": 32.9, "hydrogen_bond": "1.72 Å from H to O"}, {"assignment": "bend of OH on two Hf", "at": "O116", "modes": 1, "harmonic_per_cm": {"r²SCAN+rVV10": 1088, "rev-vdW-DF2": 1080, "PBEsol": 1155}, "harmonic_with_D_per_cm": 789, "normal_intensity_km_per_mol": {"r²SCAN+rVV10": 0.7, "rev-vdW-DF2": 0.5, "PBEsol": 0.2}}, {"assignment": "bend of OH on two Hf", "at": "O116", "modes": 1, "harmonic_per_cm": {"r²SCAN+rVV10": 927, "rev-vdW-DF2": 933, "PBEsol": 1031}, "harmonic_with_D_per_cm": 669}, {"assignment": "bend of OH on two Hf", "at": "O121", "modes": 1, "harmonic_per_cm": {"r²SCAN+rVV10": 787, "rev-vdW-DF2": 771, "PBEsol": 738}}, {"assignment": "antisymmetric Hf–O stretch of O on three Hf", "at": "O115", "share_percent": 43, "mixed_with": "skeletal bend at Hf on Br and six O (24%)", "modes": 1, "harmonic_per_cm": {"r²SCAN+rVV10": 666, "rev-vdW-DF2": 646, "PBEsol": 651}, "harmonic_with_D_per_cm": 678, "bond_Å": {"r²SCAN+rVV10": 2.013, "rev-vdW-DF2": 2.022, "PBEsol": 2.014}, "force_constant_eV_per_Å2": 10.5}, {"assignment": "Hf–O stretch of OH on two Hf", "at": "O121", "share_percent": 44, "mixed_with": "bend of OH on two Hf (28%)", "coupling_percent": 4, "modes": 1, "harmonic_per_cm": {"r²SCAN+rVV10": 607, "rev-vdW-DF2": 594, "PBEsol": 597}, "normal_intensity_km_per_mol": {"r²SCAN+rVV10": 0.2, "rev-vdW-DF2": 0.2, "PBEsol": 0.4}, "bond_Å": {"r²SCAN+rVV10": 2.048, "rev-vdW-DF2": 2.06, "PBEsol": 2.047}, "force_constant_eV_per_Å2": 11.5}, {"assignment": "symmetric Hf–O stretch of OH on two Hf", "at": "O116", "share_percent": 49, "mixed_with": "bend of OH on two Hf (19%); Hf–O stretch of OH on two Hf (17%)", "coupling_percent": 7, "modes": 2, "harmonic_per_cm": {"r²SCAN+rVV10": 488, "rev-vdW-DF2": 479, "PBEsol": 480}, "range_per_cm": [487, 491], "bond_Å": {"r²SCAN+rVV10": 2.116, "rev-vdW-DF2": 2.121, "PBEsol": 2.103}, "force_constant_eV_per_Å2": 6.4}, {"assignment": "Hf–O stretch of OH on two Hf", "at": "O121", "coupling_percent": 6, "modes": 1, "harmonic_per_cm": {"r²SCAN+rVV10": 437, "rev-vdW-DF2": 420, "PBEsol": 424}, "harmonic_with_D_per_cm": 423, "bond_Å": {"r²SCAN+rVV10": 2.142, "rev-vdW-DF2": 2.156, "PBEsol": 2.141}, "force_constant_eV_per_Å2": 6.5}], "strongest_left_out_for_their_coupling": ["antisymmetric Hf–O stretch of O on four Hf", "antisymmetric Hf–O stretch of OH on two Hf", "skeletal bend at Hf on three Br and three O"], "positions_Å": "Hf92 7.72 5.41 13.31; O95 6.36 8.75 14.05; Hf97 8.34 9.34 13.45; Hf101 5.15 10.63 13.71; Hf108 4.89 7.09 13.81; O115 6.76 6.43 14.89; O116 1.09 10.08 14.82; H119 1.61 10.83 15.23; O121 8.37 9.13 15.58; H124 9.23 9.01 15.99; Hf127 6.72 8.02 16.10; Br129 5.59 10.47 16.55; Br130 4.27 7.16 16.61; Br131 7.94 7.23 18.14"}, "difference_spectrum": {"about": "r²SCAN+rVV10's harmonic spectrum of the moving groups alone, after the step less before, for a field along the normal, with Gaussian lines 20 cm⁻¹ wide at half height. These are its largest peaks above 1010 cm⁻¹ that come from the bands given, each as the km/mol of one line of the same height. A band that only shifts makes a loss beside a gain, though one of the two can be too low or too weak to be listed. Gases aren't included. Nor are any groups that were held, whose intensities can change by as much or more, as an adsorbate screens or turns them.", "peaks": [{"per_cm": 3809, "mostly": "O–H stretch of OH on Hf"}, {"per_cm": 3110, "mostly": "O–H stretch of hydrogen-bonded OH on two Hf"}, {"per_cm": 3058, "mostly": "O–H stretch of hydrogen-bonded OH on two Hf"}, {"per_cm": 1080, "mostly": "bend of OH on two Hf"}], "held_groups": "By PBEsol's forces in fields of ±0.1 V/Å, and with each bond as a local mode, the held bonds' stretches' summed normal intensity goes from 62 to 51 km/mol for 3 O–H."}, "run_times": ["r²SCAN+rVV10 relaxation in VASP, after a rough warm-up in PBEsol, 4 runs (126 to 129 atoms): 1,582 to 9,763 s each on 32 vCPUs (AMD EPYC, Intel Xeon).", "r²SCAN+rVV10 force constants and dipole derivatives by finite differences in VASP, after a rough warm-up in PBEsol, 8 runs (126 to 129 atoms): 2,434 to 11,213 s each on 32 vCPUs (AMD EPYC, Intel Xeon).", "rev-vdW-DF2 relaxation in VASP, after a rough warm-up in PBEsol, 4 runs (126 to 129 atoms): 1,130 to 12,464 s each on 16 vCPUs (AMD EPYC, Intel Xeon).", "rev-vdW-DF2 force constants and dipole derivatives by finite differences in VASP, after a rough warm-up in PBEsol, 6 runs (126 to 129 atoms): 2,540 to 16,132 s each on 16 vCPUs (AMD EPYC).", "PBEsol relaxation in VASP, after a rough warm-up in PBEsol, 3 runs (126 to 129 atoms): 1,282 to 10,201 s each on 16 vCPUs (AMD EPYC).", "PBEsol force constants and dipole derivatives by finite differences in VASP, after a rough warm-up in PBEsol, 6 runs (126 to 129 atoms): 1,392 to 8,703 s each on 16 vCPUs (AMD EPYC, Intel Xeon).", "PBEsol Born charges by perturbation theory in VASP, after a rough warm-up in PBEsol, 2 runs (126 to 129 atoms): 5,733 to 14,161 s each on 16 vCPUs (AMD EPYC, Intel Xeon).", "PBEsol forces in two fields along the normal in VASP, after a rough warm-up in PBEsol, 2 runs (126 to 129 atoms): 695 to 952 s each on 16 vCPUs (AMD EPYC, Intel Xeon)."]}